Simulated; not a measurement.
{"formula": "Sc2SbN", "space_group": "P4/nmm", "property": "optical response and colour of a metal", "method": {"name": "r²SCAN", "program": "dft", "known_error": "In our tests on 21 metals, its reflectance near 633 nm missed the measured one by 4 percentage points in the median, but by 19 to 28 in copper, TiN and AuAl₂, and in an earlier test by 38 in VN."}, "notes": ["The spectrum is that of independent particles, without local fields or spin–orbit coupling. The free electrons' damping isn't calculated, but taken as 0.1 eV. The transitions between bands are smeared by 0.1 eV, and their lifetimes, which would smooth peaks and dips, are left out.", "A reflectance is a flat surface's at normal incidence, and the colour is that of its mirror reflection in daylight. They and ε are means over polarisations. The film is free-standing and has that mean ε, and the sunlight is AM1.5G. The sphere is far smaller than the wavelength, and a value for a range is a mean over photon energy. The dip is the lowest clear local minimum from 390 to 750 nm, and its place is only rough.", "The lowest plasmon is taken as the first energy at which ε₁ rises through zero with an ε₂ under 2, or under 5 if that zero is sharp. The strongest peak of energy loss can lie far higher. Over 8 eV ε₁ often grazes zero, so the plasmon can be many eV wide, and another zero could have counted. Its energy hasn't been tested against measurement."], "caution": "The crystal's structure or ground state is in some doubt; see the notes after the results.", "values": {"unscreened_plasma_energy_of_free_electrons_eV": 1.61, "least_unscreened_plasma_energy_over_polarisations_eV": 1.54, "polarisation_of_plasmon_and_onset": "none, as they are those of the mean ε", "lowest_plasmon_eV": 14.87, "interband_onset_eV": null, "reflectance_percent": {"450 nm": 41, "550 nm": 40, "633 nm": 39, "650 nm": 39}, "permittivity_at_633_nm": {"ε1": 9.4, "ε2": 11}, "dip_in_reflectance": {"wavelength_nm": 650, "reflectance_percent": 39}, "interband_ε2": {"0.5 eV": 22, "0.75 eV": 12, "1 eV": 17, "1.25 eV": 13, "1.5 eV": 12, "2 eV": 11, "3 eV": 12, "5 eV": 8.4}, "colour_CIELAB": {"L*": 69, "a*": -1, "b*": -1, "C*": 1}, "sunlight_absorbed_by_an_opaque_piece_percent": 59, "daylight_through_a_10_nm_film_percent": 34, "width_of_hyperbolic_range_eV": 0.0, "absorption_of_a_small_sphere_in_water_um2_per_um3": {"400 to 700 nm": 12, "700 to 1350 nm": 5.3}, "mean_interband_ε2_from_800_to_2500_nm": 14}, "structure": {"origin_choice": 2, "cell": {"a": 4.206, "c": 8.46}, "sites": [["Sc", "2a", 0.75, 0.25, 0], ["Sc", "2c", 0.25, 0.25, 0.3156], ["Sb", "2c", 0.25, 0.25, 0.6787], ["N", "2c", 0.25, 0.25, 0.0718]], "relaxed_in": "r²SCAN", "starting_structure": "a calculated one from the Alexandria database"}, "ground_state": {"method": "r²SCAN", "program": "dft", "energy_above_hull_meV_per_atom": 86, "magnetic_order": "none"}, "notes_on_the_results": {"notes": ["The free electrons' plasma energy is 1.61 eV (1.7 across c and 1.5 along c). The mean ε₁ first rises through zero at 0.28 eV, but with an ε₂ of 38 that is too damped to count as a plasmon. The lowest zero that is sharp, or has little loss, is the plasmon at 14.87 eV.", "Up to 8 eV, the mean ε₂ of the transitions between bands has a local peak of 13 at 2.6 eV. It is already over 1 at 0.3 eV, the lowest energy that is looked at, so no onset is given. A clear window, in which it stays under 1 just above the plasmon, is looked for only where the plasmon lies under 5 eV.", "The absorption of a small sphere of it in water has no strong, clear peak between 0.5 and 5 eV, but rises to 58 μm² per μm³ by 5 eV. The sphere's plasmon needs ε₁ near −3.5 and a small ε₂.", "From 5.33 eV to 6.36 eV, ε₁ is negative for one polarisation and positive for another, and that is the widest of several such stretches. But to count as hyperbolic it has to be larger in size than ε₂ in both, and no such range is 0.05 eV wide. Within that stretch it comes nearest at 5.57 eV, where ε is −1.8 + 6.4i across c and 1.5 + 5.3i along c.", "The remaining notes are on the crystal's structure and ground state.", "The ground state's bands, in r²SCAN, touch or overlap only slightly, and that functional can close a real gap."]}, "run_times": {"this_property": ["r²SCAN single point with independent-particle optics (8 atoms, 384 k-points, 192-point k-mesh for the optics, 107 bands, k·p interpolation between the k-points): 47 s on 4 vCPUs (AMD EPYC)."]}}